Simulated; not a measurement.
{"formula": "Na2CuPdBr6", "space_group": "P2_1/c", "property": "Bader charges", "method": {"name": "r²SCAN+U+rVV10 (U = 3 eV on Cu), with Bader's analysis of the density", "program": "our DFT code", "known_error": "In our tests on over 100 crystals, our DFT code's and VASP's mean charges of an element differed by 0.01 e in the median, and by about 0.3 e at most, in perchlorates, where our DFT code's match a calculation with all the electrons."}, "notes": ["Sites are numbered by element in the order of the structure's list, and are given only where an element's atoms differ by 0.05 e or more.", "A Bader charge is not an oxidation state: in a salt it's usually smaller, and in an alloy it also counts how the atoms share the space.", "Our own script averages the atoms' charges, and gives any maximum of the density on a bond between two like atoms of a non-metal or metalloid to those atoms.", "The remaining notes are on the crystal's structure and ground state.", "r²SCAN+U+rVV10 can choose the wrong magnetic order, or give one to a crystal that really has none."], "caution": "The crystal's structure or ground state is in some doubt; see the notes after the results.", "values": {"mean_charges_e": {"Na": 0.88, "Cu": 0.65, "Pd": 0.63, "Br": -0.51}, "charges_of_unlike_sites_e": {"Br1": -0.49, "Br2": -0.54, "Br3": -0.48}, "mean_basin_volumes_Å3": {"Na": 9.7, "Cu": 12.6, "Pd": 15.9, "Br": 32.2}}, "structure": {"cell": {"a": 6.682, "b": 7.3, "c": 11.762, "beta": 122.69}, "sites": [["Na", "4e", 0.2017, 0.1029, 0.7431], ["Cu", "2a", 0, 0, 0], ["Pd", "2d", 0.5, 0, 0.5], ["Br", "4e", 0.1393, 0.1824, 0.4457], ["Br", "4e", 0.2484, 0.6776, 0.444], ["Br", "4e", 0.3784, 0.0179, 0.2571]], "relaxed_in": "r²SCAN+U+rVV10 (U = 3 eV on Cu)", "starting_structure": "a calculated one from the Alexandria database"}, "ground_state": {"method": "r²SCAN+U+rVV10", "program": "our DFT code", "energy_above_hull_meV_per_atom": 39, "magnetic_order": "antiferromagnetic"}, "notes_on_the_results": {"notes": ["The remaining notes are on the crystal's structure and ground state.", "The crystal has moments on Pd, which has no U, and in our tests on such compounds so narrow a gap in r²SCAN+U+rVV10 was typically a seventh of HSE06's."]}, "run_times": {"this_property": ["Our DFT code, r²SCAN+U+rVV10 single point with Bader charges (40 atoms, 100 k-points, spin-polarised): 15 min on 16 vCPUs (Intel Xeon)."]}}